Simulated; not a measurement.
{"formula": "Hf4Ir3Pd", "space_group": "Pm", "property": "relaxed structure and formation energy", "method": {"name": "r²SCAN", "program": "dft", "known_error": "On alloys and other crystals with few anions or none in our tests, it missed measured formation enthalpies by 0.05 eV per atom and volumes by 1.5% on average. Its competing phases and elements may have used any of our builds. Put on one zero, their energies agreed within 0.13 meV per atom in nine of ten, but about one magnetic run in fifty ended in another state."}, "notes": ["A learned potential took the relaxation's first steps, and DFT finished it. No distortion of lower symmetry was looked for, except any that an order of spins or orbitals brings, so the crystal may be unstable against one.", "The values with spin–orbit coupling rest on a further run, with no atom moved. All the others leave it out.", "The hull is built from a list of measured and predicted phases of these elements, in the same method. Most of those were relaxed by a learned potential and then loosely by DFT, which in a few left the potential's cell as it was.", "In our tests the cohesive energies of 22 transition metals missed by 0.4 eV per atom on average, and a compound carries its elements' errors in proportion.", "The states at the Fermi level are averaged over about 0.1 eV.", "A label such as Hf1 counts that element's sites, in the structure's order.", "The formation energy is relative to hcp Hf, fcc Ir and fcc Pd (ferromagnetic in r²SCAN, unlike the real metal; the moments lower that metal by about 10 meV per Pd atom).", "Our list of phases has no other structure of this formula, so none was compared."], "structure": {"cell": {"a": 5.377, "b": 4.418, "c": 6.087, "beta": 90.13}, "sites": [["Hf", "1a", 0, 0, 0], ["Hf", "1a", 0.2214, 0, 0.4829], ["Hf", "1b", 0.5043, 0.5, 0.8409], ["Hf", "1b", 0.7165, 0.5, 0.3371], ["Ir", "1a", 0.5319, 0, 0.1133], ["Ir", "1a", 0.6933, 0, 0.6225], ["Ir", "1b", 0.1924, 0.5, 0.211], ["Pd", "1b", 0.0241, 0.5, 0.7105]], "relaxed_in": "r²SCAN", "before_relaxation": {"source": "a guess, made by putting other elements into another crystal's structure, and relaxing or resizing it with learned potentials", "space_group": "Pm", "cell": {"a": 5.409, "b": 4.422, "c": 6.03, "beta": 90.21}, "sites": [["Hf", "1a", 0, 0, 0], ["Hf", "1a", 0.2242, 0, 0.4865], ["Hf", "1b", 0.5026, 0.5, 0.8425], ["Hf", "1b", 0.7159, 0.5, 0.3409], ["Ir", "1a", 0.5331, 0, 0.1181], ["Ir", "1a", 0.6925, 0, 0.6258], ["Ir", "1b", 0.1904, 0.5, 0.2133], ["Pd", "1b", 0.0228, 0.5, 0.7128]]}}, "values": {"formation_energy_eV_per_atom": -0.95, "energy_above_hull_meV_per_atom": 21, "cohesive_energy_eV_per_atom": 7.31, "band_gap_eV": 0.0, "states_at_fermi_level_per_eV_per_atom": 0.73, "unenhanced_sommerfeld_coefficient_mJ_per_K2_per_mol_of_atoms": 1.71, "density_g_per_cm3": 16.04, "volume_Å3_per_atom": 18.08, "magnetic_order": "none", "formation_energy_with_spin_orbit_eV_per_atom": -0.95, "band_gap_with_spin_orbit_eV": 0.0, "states_at_fermi_level_with_spin_orbit_per_eV_per_atom": 0.71, "dimensions_of_bonding": 3, "is_polar": true, "nearest_neighbours_Å": {"Hf–Ir": 2.61, "Hf–Pd": 2.7}, "neighbours": {"Hf1 and Hf2": "5 Ir at 2.61 to 2.97 Å, 2 Pd at 2.82 to 2.83 Å and 8 Hf at 3.17 to 3.63 Å", "Hf3": "2 Pd at 2.70 and 2.91 Å, 5 Ir (4 at 2.77 and 1 at 2.81 Å) and 8 Hf at 3.23 to 3.63 Å", "Hf4": "6 Ir at 2.67 to 2.92 Å, 1 Pd at 2.81 Å and 8 Hf at 3.23 to 3.61 Å", "Ir1": "7 Hf at 2.61 to 2.94 Å and 4 Ir (2 at 2.93, 1 at 3.11 and 1 at 3.22 Å)", "Ir2": "7 Hf at 2.67 to 2.97 Å, 2 Pd at 2.89 Å and 2 Ir at 3.11 and 3.22 Å", "Ir3": "7 Hf at 2.67 to 2.92 Å, 2 Ir at 2.93 Å and 2 Pd at 3.17 and 3.18 Å", "Pd": "7 Hf at 2.70 to 2.91 Å and 4 Ir (2 at 2.89, 1 at 3.17 and 1 at 3.18 Å)"}, "lowest_mixture_of_other_formulas": [{"formula": "HfIr", "space_group": "Cmcm", "share_of_atoms": 0.5, "formation_energy_eV_per_atom": -1.053, "structure_is_by_analogy": true}, {"formula": "Hf2IrPd", "space_group": "C2/m", "share_of_atoms": 0.5, "formation_energy_eV_per_atom": -0.888, "structure_is_by_analogy": true}], "energy_above_that_mixture_meV_per_atom": 21}, "notes_on_the_results": {"notes": ["The relaxed crystal is itself among the listed phases, one built by analogy with a form of Ir₃PdGe₄.", "No lower state came from starting with parallel or opposed spins."]}, "run_times": {"relaxation_and_ground_state": ["The learned potential PET-MAD, first guess at the structure, which DFT may not use (8 atoms): 16 s on 4 vCPUs (AMD EPYC).", "r²SCAN single point, 12 runs (8 atoms): from 24 s (224 k-points, light settings) to 50 s (224 k-points, spin-polarised, light settings) on 4 vCPUs (AMD EPYC), summing to 8.5 min.", "r²SCAN single point (8 atoms, 576 k-points): 18 s on 16 vCPUs (AMD EPYC).", "r²SCAN relaxation (8 atoms, 280 k-points, 7 steps): 24 s on 16 vCPUs (AMD EPYC).", "r²SCAN single point with band energies (8 atoms, 320 k-points, bands at 420 k-points): 31 s on 16 vCPUs (AMD EPYC).", "r²SCAN single point with density of states (8 atoms, 160 k-points, 1,280-point k-mesh for the density of states): 19 s on 16 vCPUs (AMD EPYC).", "r²SCAN+SOC single point with density of states (8 atoms, 160 k-points, 1,280-point k-mesh for the density of states): 74 s on 16 vCPUs (AMD EPYC).", "Together these used 79 vCPU-minutes."]}}